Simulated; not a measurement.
{"formula": "Cu2MnSiS4", "space_group": "I-42m", "property": "refractive index and optical absorption", "method": {"name": "r²SCAN by independent particles, moved to HSE06's gap, without excitons, local fields, phonons or spin–orbit coupling", "program": "dft", "known_error": "We have no test on magnets, and in our tests on 54 other crystals with direct gaps over 1.2 eV, it missed the refractive index measured below the gap by 3% on average."}, "notes": ["In a magnet one shift for all transitions is crude, and those within an ion's own shell, which colour many such crystals, are missing.", "The onsets share the error of HSE06's gap. In our tests on 44 magnetic insulators of 3d metals, HSE06 missed the measured gap, mostly an edge of absorption, by 0.7 eV on average, and was usually too wide.", "The remaining notes are on the crystal's structure and ground state.", "r²SCAN can choose the wrong magnetic order, or give one to a crystal that really has none."], "caution": "Some of these results are doubtful; see the notes after them.", "values": {"refractive_index_at_long_wavelengths": 2.49, "electronic_permittivity": 6.19, "refractive_index_at_589_nm": 2.64, "refractive_index_at_589_nm_by_polarisation": {"across c": 2.63, "along c": 2.66}, "birefringence_at_long_wavelengths": 0.029, "birefringence_at_589_nm": 0.035, "abbe_number": 12, "onset_of_direct_absorption_at_1_per_μm_eV": 2.89, "onset_above_band_gap_eV": 0.03, "onset_of_direct_absorption_at_10_per_μm_eV": 3.49, "direct_absorption_at_589_nm_per_μm": 0, "efficiency_of_an_ideal_solar_cell_0.5_μm_thick_by_direct_absorption_percent": 5.6}, "structure": {"cell": {"a": 5.349, "c": 10.263}, "sites": [["Cu", "4d", 0, 0.5, 0.25], ["Mn", "2a", 0, 0, 0], ["Si", "2b", 0, 0, 0.5], ["S", "8i", 0.2277, 0.2277, 0.3753]], "relaxed_in": "r²SCAN", "starting_structure": "a calculated one from the Alexandria database"}, "ground_state": {"method": "r²SCAN", "program": "dft", "energy_above_hull_meV_per_atom": 0, "magnetic_order": "antiferromagnetic"}, "notes_on_the_results": {"notes": ["Every transition is moved up by 1.14 eV, which makes the least direct gap 2.86 eV, as in HSE06. That is also its band gap.", "The transition across r²SCAN's least direct gap is weak: its Kane energy 2|p|²/m is 0.37 eV, as a mean over polarisations (0.56 across c and 0.00 along c). That is summed over the 2 transitions within about 0.03 eV of the lowest. The first transition at that point whose mean Kane energy is 1 eV or more lies 0.81 eV higher.", "The polarisations' onsets lie close together: their spread, from where one reaches 1 per μm to where all do, is 0.05 eV.", "Up to 10 eV, the mean ε₂, smoothed by 0.1 eV, has peaks of 8.1 at 5.7 eV, 7.5 at 7.2 eV and 8.0 at 8.9 eV.", "Sunlight (AM1.5G) offers 2.7 mA/cm² above the band gap of 2.86 eV, of which a film 500 nm thick on a mirror, with no reflection at its front, absorbs 2.4. With only the radiative loss of a perfect absorber with that gap, a film's efficiency would be 5.6%.", "The order of its spins splits polarisations that the given structure makes alike, so the spread of the onsets is unsure, and the birefringence may owe something to that order.", "The remaining notes are on the crystal's structure and ground state.", "Without a U, the gap in r²SCAN of a compound with moments on an open d shell can be several times too narrow."]}, "run_times": {"this_property": ["HSE06 single point with band energies (16 atoms, 30 k-points, bands at 7 k-points, spin-polarised): 57 s on 16 vCPUs (AMD EPYC).", "r²SCAN single point with independent-particle optics (16 atoms, 128 k-points, 64-point k-mesh for the optics, 150 bands, k·p interpolation between the k-points, spin-polarised): 82 s on 16 vCPUs (AMD EPYC).", "r²SCAN single point with independent-particle optics (16 atoms, 128 k-points, 1 k-point for the optics, 36 empty bands, spin-polarised): 84 s on 16 vCPUs (AMD EPYC).", "Together these used 59 vCPU-minutes."]}}